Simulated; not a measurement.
{"formula": "Y3RhPt2InGe2", "space_group": "Amm2", "property": "relaxed structure and formation energy", "method": {"name": "r²SCAN", "program": "our DFT code", "known_error": "On alloys and other crystals with few anions or none in our tests, it missed measured formation enthalpies by 0.05 eV per atom and volumes by 1.5% on average. Its competing phases and elements may have used any of our builds. Put on one zero, their energies agreed within 0.13 meV per atom in nine of ten, but about one magnetic run in fifty ended in another state."}, "notes": ["A learned potential took the relaxation's first steps, and DFT finished it. No distortion of lower symmetry was looked for, except any that an order of spins or orbitals brings, so the crystal may be unstable against one.", "The values with spin–orbit coupling rest on a further run, with no atom moved. All the others leave it out. In our tests on six compounds, our DFT code and VASP differed by 0.01 eV per atom on average in the coupling's effect on the formation energy.", "The hull is built from a list of measured and predicted phases of these elements, in the same method. Most of those were relaxed by a learned potential and then loosely by DFT, which in a few left the potential's cell as it was.", "In our tests the cohesive energies of 22 transition metals missed by 0.4 eV per atom on average, and a compound carries its elements' errors in proportion.", "The states at the Fermi level are averaged over about 0.1 eV.", "A label such as Y1 counts that element's sites, in the structure's order.", "Our list of phases has no other structure of this formula, so none was compared."], "structure": {"cell": {"a": 3.749, "b": 12.821, "c": 7.468}, "sites": [["Y", "2a", 0, 0, 0], ["Y", "4d", 0, 0.2069, 0.3966], ["Rh", "2a", 0, 0, 0.623], ["Pt", "4e", 0.5, 0.1686, 0.0976], ["In", "2b", 0.5, 0, 0.3469], ["Ge", "4e", 0.5, 0.1275, 0.7233]], "relaxed_in": "r²SCAN", "before_relaxation": {"source": "a calculated one from the Open Quantum Materials Database", "space_group": "Amm2", "cell": {"a": 3.776, "b": 12.879, "c": 7.507}, "sites": [["Y", "2a", 0, 0, 0], ["Y", "4d", 0, 0.2059, 0.3977], ["Rh", "2a", 0, 0, 0.6222], ["Pt", "4e", 0.5, 0.1691, 0.0975], ["In", "2b", 0.5, 0, 0.3458], ["Ge", "4e", 0.5, 0.1277, 0.7252]]}}, "values": {"formation_energy_eV_per_atom": -1.087, "energy_above_hull_meV_per_atom": 51, "cohesive_energy_eV_per_atom": 5.46, "band_gap_eV": 0.0, "states_at_fermi_level_per_eV_per_atom": 0.43, "unenhanced_sommerfeld_coefficient_mJ_per_K2_per_mol_of_atoms": 1.0, "density_g_per_cm3": 9.44, "volume_Å3_per_atom": 19.94, "magnetic_order": "none", "formation_energy_with_spin_orbit_eV_per_atom": -1.077, "band_gap_with_spin_orbit_eV": 0.0, "states_at_fermi_level_with_spin_orbit_per_eV_per_atom": 0.43, "dimensions_of_bonding": 3, "is_polar": true, "nearest_neighbours_Å": {"Rh–Ge": 2.6, "Pt–Ge": 2.78, "Rh–In": 2.79, "Y–Rh": 2.82, "Y–Pt": 2.88}, "neighbours": {"Y1": "1 Rh at 2.82 Å, 4 Pt at 2.95 Å, 2 In at 3.20 Å and 4 Ge at 3.23 Å", "Y2": "4 Pt (2 at 2.88 and 2 at 2.96 Å), 4 Ge (2 at 3.11 and 2 at 3.24 Å), 1 Rh at 3.15 Å and 2 In at 3.27 Å", "Rh": "4 Ge at 2.60 Å, 2 In at 2.79 Å and 3 Y (1 at 2.82 and 2 at 3.15 Å)", "Pt": "2 Ge at 2.78 and 2.85 Å, 1 In at 2.85 Å and 6 Y (2 at 2.88, 2 at 2.95 and 2 at 2.96 Å)", "In": "2 Rh at 2.79 Å, 2 Pt at 2.85 Å, 6 Y (2 at 3.20 and 4 at 3.27 Å) and 2 Ge at 3.25 Å", "Ge": "2 Rh at 2.60 Å, 2 Pt at 2.78 and 2.85 Å, 6 Y (2 at 3.11, 2 at 3.23 and 2 at 3.24 Å) and 1 In at 3.25 Å"}, "shortest_distances_of_other_pairs_Å": {"Ge–Ge": 3.27, "Y–Y": 3.75, "Rh–Rh": 3.75, "Pt–Pt": 3.75, "In–In": 3.75}, "lowest_mixture_of_other_formulas": [{"formula": "YRhGe", "space_group": "Pnma", "share_of_atoms": 0.333, "formation_energy_eV_per_atom": -1.051, "structure_is_from": "the Materials Project"}, {"formula": "YPtIn", "space_group": "P-62m", "share_of_atoms": 0.333, "formation_energy_eV_per_atom": -1.126, "structure_is_from": "the Materials Project"}, {"formula": "YPtGe", "space_group": "Pmmn", "share_of_atoms": 0.333, "formation_energy_eV_per_atom": -1.237, "structure_is_by_analogy": true}], "energy_above_that_mixture_meV_per_atom": 51}, "notes_on_the_results": {"notes": ["The formation energy is relative to hcp Y (ferromagnetic in r²SCAN, unlike the real metal; the moments lower that metal by about 40 meV per Y atom), fcc Rh, fcc Pt, tetragonal In and diamond Ge.", "No lower state came from starting with parallel spins."]}, "run_times": {"relaxation_and_ground_state": ["The learned potential PET-MAD, first guess at the structure, which DFT may not use (9 atoms): 10 s on 4 vCPUs (AMD EPYC).", "Our DFT code, r²SCAN single point, 5 runs (9 atoms): from 11 s (180 k-points, light settings) to 36 s (480 k-points) on 4 vCPUs (AMD EPYC), summing to 1.9 min.", "Our DFT code, r²SCAN relaxation, 2 runs (9 atoms): 18 s (480 k-points, 4 steps) and 22 s (224 k-points, 8 steps) on 16 vCPUs (AMD EPYC).", "Our DFT code, r²SCAN single point with band energies (9 atoms, 256 k-points, bands at 217 k-points): 14 s on 16 vCPUs (AMD EPYC).", "Our DFT code, r²SCAN single point with density of states (9 atoms, 128 k-points, 1,024-point k-mesh for the density of states): 14 s on 16 vCPUs (AMD EPYC).", "Our DFT code, r²SCAN+SOC single point with density of states (9 atoms, 128 k-points, 1,024-point k-mesh for the density of states): 48 s on 16 vCPUs (AMD EPYC).", "Together these used 39 vCPU-minutes."]}}